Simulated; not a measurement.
{"formula": "Rb2CaPbF6", "space_group": "Fm-3m", "property": "electric field gradients and quadrupole couplings", "method": {"name": "r²SCAN", "program": "dft", "known_error": "In our tests on 74 crystals, 83 quadrupole couplings of various elements lay typically 10% from the measured ones, and within 25% four times in five, though small ones can be far off."}, "notes": ["The gradients are for atoms at rest. Vzz is the tensor's principal value of largest size.", "Spin–orbit coupling is left out, which can move the gradients at and beside Pb. In our tests it moved some heavy elements' by next to nothing, and Bi's in Bi₂Se₃ by over half.", "The remaining notes are on the crystal's structure and ground state.", "Without spin–orbit coupling, the gap in r²SCAN of a halide of Tl or Pb is typically about 10% too narrow.", "With spin–orbit coupling a gap in r²SCAN is usually too narrow, so it needn't be nearer the real one than the gap without."], "structure": {"cell": {"a": 9.245}, "sites": [["Rb", "8c", 0.25, 0.25, 0.25], ["Ca", "4a", 0, 0, 0], ["Pb", "4b", 0.5, 0.5, 0.5], ["F", "24e", 0.2401, 0, 0]], "relaxed_in": "r²SCAN", "starting_structure": "a calculated one from the Alexandria database"}, "values": {"sites": {"Rb": {"Vzz_1e21_V_per_m2": 0.0}, "Ca": {"Vzz_1e21_V_per_m2": 0.0}, "Pb": {"Vzz_1e21_V_per_m2": 0.0}, "F": {"Vzz_1e21_V_per_m2": 1.59, "asymmetry": 0.0, "Vzz_axis": "along ⟨100⟩ (along its bonds to Ca and Pb)"}}}, "ground_state": {"method": "r²SCAN", "program": "dft", "energy_above_hull_meV_per_atom": 37, "magnetic_order": "none"}, "notes_on_the_results": {"notes": ["Among the atoms of F, Vzz lies along 3 different directions.", "By Löwdin's projections, F's p orbital along the axis of Vzz holds 1.85 electrons, and the two across it 1.93 each on average. These counts move charge from anions to cations, so they compare only between sites with like neighbours, and to about 0.03 electron. In our tests an imbalance of under 0.2 electron followed the gradient poorly."]}, "run_times": {"this_property": ["r²SCAN single point with electric field gradients (10 atoms, 6×6×6 k-mesh): 4 s on 4 vCPUs (AMD EPYC).", "r²SCAN single point (10 atoms, 6×6×6 k-mesh): 4 s on 4 vCPUs (AMD EPYC).", "Together these used 32 vCPU-seconds."]}}